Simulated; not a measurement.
{"property": "core-level binding energies and their shifts (XPS)", "surface": "bare Ir(111)", "species": "SnCl4 (tin tetrachloride), after a reaction on the surface. It is split into Cl3Sn (bonded to the surface's Ir) and Cl (bonded to the surface's Ir). Within the adsorbate 1 Sn–Cl bond opened.", "structure_from": "r²SCAN+rVV10 in our DFT code relaxed it, after a search with a learned potential. That search was for the whole adsorbate and met this product on the way, so other products may lie lower, and the barrier to it wasn't calculated. In that functional it lies at -3.38 eV from the clean slab and the free adsorbate.", "series": ["Core levels of the products of the adsorption of the compounds MCl4 on bare Ir(111), changing the central atom M", "Core levels of the products of the adsorption of SnCl4 on the close-packed faces of bare metals, changing the metal"], "slab": "The slab was cut from the bulk crystal, with 4 atomic layers. The lowest 2 are held at the bulk's places. Here its cell has 64 Ir, Sn and 4 Cl in all, on 1.02 nm², which makes 0.98 of the added species per nm².", "definition": "A binding energy is the energy that takes one electron out of that atom's core shell, with the other electrons relaxed and the nuclei held, as in the main line of an X-ray photoelectron spectrum (XPS). It counts from the Fermi level. For a shift from a gas, the clean face's work function is added. A shift is this line less the other, so that a positive one is a higher binding energy. Its initial-state part is the change in the depth of the shell's Kohn–Sham level without a hole, and its final-state part is the rest, which is negative where the hole is better screened. Satellites, multiplets and vibrations are left out.", "method": "Plane-wave PAW DFT in VASP 6.6.1, in r²SCAN, RPBE and PBEsol, all on that one structure, with a cutoff of 450 eV, real-space projectors, Gaussian smearing of 0.15 eV, a shifted 3×3 mesh, and the Coulomb kernel cut off across the vacuum. The PAW files are Ir, Sn_d and Cl_GW. Each energy is the difference of two self-consistent total energies, with and without the hole (ΔSCF). The hole is spherical and has no spin, and the rest of the core is frozen. The runs have no spin. The electron goes to the Fermi level. Our own classical correction, for a charge and its mirror image with the calculated dipole, takes out the repulsion of the hole's periodic images. Charges are Bader's, from critic2, and count the hole's own. They're only a rough guide to a shift, since a hole makes its atom's basin swell, and the border between two atoms of one element moves easily. So a species' gain of Bader electrons overstates what the hole draws from the slab, most of all where its atom is bonded to the surface. A bond here is a distance within about 0.4 Å of the sum of two covalent radii.", "scale": "The calculation gives only differences, so each functional is made to match one measured line of each element, which no shift depends on: Sn 3d5/2 at 484.9 eV from the Fermi level in white tin (as given by the X-Ray Data Booklet); Cl 2p3/2 at 207.39 eV in HCl gas (as given by Beach, 1985); Ir 4f7/2 at 60.8 eV from the Fermi level in iridium (as given by the X-Ray Data Booklet).", "known_errors": "Our lab check was on faces of metals, clean and with atoms or small molecules. r²SCAN missed 19 measured shifts of the substrate's own top atoms by 0.07 eV on average, or 20% of their mean size (RPBE by 0.06 eV and PBEsol by 0.06 eV), and by 0.1 at most, and had the right sign in 15 of the 15 of 0.2 eV or more. It missed 34 binding energies by 0.20 eV on average, or 0.05% (RPBE by 0.26 eV and PBEsol by 0.27 eV), and by 0.7 at most. In a change of those from one species or surface to another it missed by 0.29 eV, or 23% of the changes' mean size. That met our own marks. It had no case like this one, with such a species on this sort of substrate, so these values' errors may be larger. The scale of Sn is set in a metallic crystal, and carries over to other materials less well. On such scales r²SCAN's binding energies of gases were off from measurements by -0.1 to +0.1 eV for Sn, -1.2 to -0.3 eV for Ti, -1.1 to -0.3 eV for Cr, +0.3 to +0.4 eV for Fe and +0.2 to +0.9 eV for Co (at most 0.3%), and no other element was tested. A distance between such a line and another element's has that error too, and shifts between like compounds should be surer. On the molecules by which we chose the PAW files, r²SCAN's shifts differed on average from those of all-electron PySCF, whose whole core relaxes, by 0.03 eV for Sn (1%; 5 molecules; 0.17 eV in the final-state part alone) and 0.09 eV for Cl (3%; 7 molecules; 0.03 eV in the final-state part alone). No all-electron calculation has tested the frozen core of Ir. In tests on Al, Cu or Ru, a line moved by 0.02 eV on average and 0.07 at most with the holes twice as far apart, at the same coverage (6 holes, in PBEsol); by 0.01 eV on average and 0.02 at most with a finer k-mesh (6 holes, in PBEsol); by 0.04 eV on average and 0.14 at most with a cutoff of 600 eV and exact projectors (6 holes, in r²SCAN). At the top of a tall species the holes' distance moved one by 0.11 eV. No thicker slab of a metal was tested. No shift of a surface species from a free molecule was checked against measurements, and such a one also has the error of the face's vacuum level. The lines are for this coverage, and include the field of the species in the other cells. In three PBEsol tests outside metals, a quarter of the coverage moved a line by 0.14 to 0.37 eV, or 14 to 27% of the species' change to the vacuum level. A line also depends on its structure: bonds 0.02 Å shorter moved one molecule's Hf 4f by 0.22 eV.", "substrate": {"about": "Its own lines are of a hole in a supercell of 64 atoms of the bulk crystal, at the slab's calculated lattice. The scales' crystals have lattices of their own, so even a pure metal's line can differ a little from the one that sets its scale.", "binding_energy_eV": {"Ir 4f7/2": {"r²SCAN": 60.81, "RPBE": 60.81, "PBEsol": 60.81}}, "clean_face's_work_function_eV": {"r²SCAN": 5.56, "RPBE": 5.35, "PBEsol": 5.64}, "work_function_with_the_species_in_r²SCAN_eV": 5.2}, "lines": [{"line": "Sn 3d5/2", "atom": "Sn1", "which_is": "Sn in Cl3Sn, bonded to 3 Cl, and to Ir of the surface", "atoms_like_it_with_itself": 1, "bond_lengths_ang": {"Cl": [2.61, 2.79, 2.81], "surface Ir": [2.64]}, "height_over_the_clean_face's_outermost_heavy_atom_ang": 2.6, "binding_energy_eV": {"r²SCAN": 485.42, "RPBE": 485.37, "PBEsol": 485.35}, "shifts": [{"from": "free SnCl4's Sn bonded to 4 Cl", "eV": {"r²SCAN": -4.01, "RPBE": -3.95, "PBEsol": -3.72}, "initial-state_part_in_r²SCAN_eV": -1.24, "final-state_part_in_r²SCAN_eV": -2.77}], "in_r²SCAN": {"bader_charge_without_and_with_the_hole_e": [1.07, 1.11], "species'_gain_of_bader_electrons_with_the_hole": 0.9, "correction_for_the_hole's_images_already_included_eV": 0.0}}, {"line": "Cl 2p3/2", "atom": "Cl2", "which_is": "Cl, bonded to 3 Ir of the surface", "atoms_like_it_with_itself": 1, "bond_lengths_ang": {"surface Ir": [2.49, 2.49, 2.5]}, "height_over_the_clean_face's_outermost_heavy_atom_ang": 1.9, "binding_energy_eV": {"r²SCAN": 198.72, "RPBE": 198.8, "PBEsol": 198.86}, "shifts": [{"from": "free SnCl4's Cl bonded to Sn", "eV": {"r²SCAN": -2.0, "RPBE": -2.01, "PBEsol": -1.76}, "initial-state_part_in_r²SCAN_eV": 1.31, "final-state_part_in_r²SCAN_eV": -3.31}], "in_r²SCAN": {"bader_charge_without_and_with_the_hole_e": [-0.36, 0.01], "species'_gain_of_bader_electrons_with_the_hole": 0.69, "correction_for_the_hole's_images_already_included_eV": 0.0}}, {"line": "Cl 2p3/2", "atom": "Cl3", "which_is": "Cl in Cl3Sn, bonded to Sn, and to Ir of the surface", "atoms_like_it_with_itself": 3, "bond_lengths_ang": {"Sn": [2.79], "surface Ir": [2.39]}, "height_over_the_clean_face's_outermost_heavy_atom_ang": 2.4, "binding_energy_eV": {"r²SCAN": 197.67, "RPBE": 197.78, "PBEsol": 197.82}, "shifts": [{"from": "free SnCl4's Cl bonded to Sn", "eV": {"r²SCAN": -3.04, "RPBE": -3.03, "PBEsol": -2.8}, "initial-state_part_in_r²SCAN_eV": -0.15, "final-state_part_in_r²SCAN_eV": -2.89}], "in_r²SCAN": {"bader_charge_without_and_with_the_hole_e": [-0.49, 0.0], "species'_gain_of_bader_electrons_with_the_hole": 0.65, "range_of_the_like_atoms'_initial-state_shifts_from_this_one_eV": [-0.01, 0.26], "correction_for_the_hole's_images_already_included_eV": -0.01}}, {"line": "Ir 4f7/2", "atom": "Ir4", "which_is": "surface Ir bonded to 9 Ir, and to Cl of the species", "atoms_like_it_with_itself": 6, "bond_lengths_ang": {"Ir": "2.64 to 2.78", "species Cl": [2.5]}, "height_over_the_clean_face's_outermost_heavy_atom_ang": 0.0, "binding_energy_eV": {"r²SCAN": 60.47, "RPBE": 60.48, "PBEsol": 60.49}, "shifts": [{"from": "the substrate's own line", "eV": {"r²SCAN": -0.34, "RPBE": -0.33, "PBEsol": -0.32}, "initial-state_part_in_r²SCAN_eV": -0.33, "final-state_part_in_r²SCAN_eV": -0.01}], "in_r²SCAN": {"bader_charge_without_and_with_the_hole_e": [0.05, -0.11], "range_of_the_like_atoms'_initial-state_shifts_from_this_one_eV": [-0.05, 0.12], "correction_for_the_hole's_images_already_included_eV": 0.0}}, {"line": "Ir 4f7/2", "atom": "Ir5", "which_is": "surface Ir bonded to 9 Ir, and to Sn of the species", "atoms_like_it_with_itself": 1, "bond_lengths_ang": {"Ir": "2.69 to 2.78", "species Sn": [2.64]}, "height_over_the_clean_face's_outermost_heavy_atom_ang": 0.1, "binding_energy_eV": {"r²SCAN": 60.29, "RPBE": 60.31, "PBEsol": 60.31}, "shifts": [{"from": "the substrate's own line", "eV": {"r²SCAN": -0.51, "RPBE": -0.5, "PBEsol": -0.49}, "initial-state_part_in_r²SCAN_eV": -0.63, "final-state_part_in_r²SCAN_eV": 0.12}], "in_r²SCAN": {"bader_charge_without_and_with_the_hole_e": [-0.31, -0.44], "correction_for_the_hole's_images_already_included_eV": 0.0}}], "agreement_of_the_functionals": {"shifts_whose_sign_they_agree_on": 5, "shifts_whose_sign_they_disagree_on": 0, "their_mean_span": "0.16 eV, or 8% of the shifts' mean size"}, "clean_face's_top_atoms'_binding_energies_in_r²SCAN_eV": ["Ir bonded to 9 Ir, 0.0 Å deep: 60.34", "Ir bonded to 12 Ir, 2.2 Å deep: 60.96"], "structure": {"about": "In Å, with z along the outward normal. The atoms with lines are numbered, and the rest of the species and the slab's nearest atoms follow.", "cell_ang": [[10.844, 0.0, 0.0], [-5.422, 9.391, 0.0], [0.0, 0.0, 20.0]], "atoms": ["Sn1 0.00 0.00 0.00", "Cl2 -3.20 -3.11 -0.72", "Cl3 0.68 -2.70 -0.23", "Ir4 -4.60 -2.30 -2.62", "Ir5 -0.52 0.04 -2.59", "Cl 0.59 2.73 -0.22", "Cl 2.61 0.04 -0.20", "Ir 0.87 -2.36 -2.59", "Ir 0.85 2.41 -2.57", "Ir 2.26 0.03 -2.58", "Ir -1.84 -2.31 -2.64", "Ir -3.18 -4.69 -2.64", "Ir -5.90 -1.55 -4.80", "Ir -7.25 -2.34 -2.66", "Ir -5.88 0.04 -2.66", "Ir -0.49 -1.55 -4.77", "Ir 0.87 0.81 -4.76", "Ir -3.21 0.06 -2.66", "Ir -1.84 0.80 -4.83", "Ir -1.88 2.37 -2.66", "Ir -3.19 -1.54 -4.82", "Ir -4.55 -3.89 -4.83", "Ir -5.95 -4.66 -2.66", "Ir -0.47 -4.71 -2.67", "Ir -8.61 -4.69 -2.66", "Ir -1.81 -7.01 -2.66"]}, "run_times": ["the ground state of a slab in VASP, in PBEsol and then RPBE and then r²SCAN (69 atoms): 3,318 s on 16 vCPUs (AMD EPYC).", "a core hole of a slab in VASP, in PBEsol and then RPBE and then r²SCAN, 5 runs (69 atoms): 1,320 to 2,177 s each on 16 vCPUs (AMD EPYC, Intel Xeon)."]}